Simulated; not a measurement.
{"formula": "Fe2V4O13", "space_group": "P2_1/c", "property": "band gap and magnetic moments under pressure", "method": {"name": "r²SCAN+U (U = 2.5 eV on Fe and 1 eV on V), from cells of slightly less and more volume with the shape and atoms relaxed, at 0 K", "program": "dft", "known_error": "In our tests of r²SCAN on nine mostly stiff crystals without moments, the gap's dE/d ln V was on average 1.0 eV from the measured one and its dE/dP 7 meV per GPa, though a soft crystal's error per GPa can be many times that, and those tests say nothing of a magnet's slopes."}, "notes": ["The remaining notes are on the crystal's structure and ground state.", "In our tests on oxides, the gap in r²SCAN with a U missed measured ones by 0.5 eV on average, and was about as often too wide as too narrow.", "r²SCAN+U can choose the wrong magnetic order, or give one to a crystal that really has none."], "caution": "Some of these results are doubtful; see the notes after them.", "values": {"gap_slope_with_pressure_meV_per_GPa": null, "gap_slope_with_log_volume_eV": null, "least_direct_gap_slope_with_log_volume_eV": null, "log_moment_slope_with_log_volume": 0.02, "hydrostatic_bulk_modulus_GPa": 37.0}, "structure": {"cell": {"a": 8.383, "b": 9.401, "c": 14.679, "beta": 103.32}, "sites": [["Fe", "4e", 0.0645, -0.0033, 0.2462], ["Fe", "4e", 0.4515, -0.0013, 0.2686], ["V", "4e", 0.11, 0.7707, 0.9213], ["V", "4e", 0.2071, 0.7137, 0.1557], ["V", "4e", 0.2838, 0.209, 0.8414], ["V", "4e", 0.4952, 0.2143, 0.0778], ["O", "4e", 0.033, 0.1146, 0.1303], ["O", "4e", 0.0919, 0.6194, 0.8622], ["O", "4e", 0.0961, 0.141, 0.8234], ["O", "4e", 0.1011, 0.6115, 0.213], ["O", "4e", 0.0979, 0.7369, 0.0378], ["O", "4e", 0.248, 0.6209, 0.7112], ["O", "4e", 0.2658, 0.1134, 0.3044], ["O", "4e", 0.3048, 0.6541, 0.4236], ["O", "4e", 0.3737, 0.2977, 0.4632], ["O", "4e", 0.388, 0.6371, 0.16], ["O", "4e", 0.3934, 0.1178, 0.7803], ["O", "4e", 0.4238, 0.1123, 0.1512], ["O", "4e", 0.489, 0.6193, 0.8838]], "relaxed_in": "r²SCAN+U (U = 2.5 eV on Fe and 1 eV on V)", "starting_structure": "a calculated one from the Materials Project"}, "ground_state": {"method": "r²SCAN+U", "program": "dft", "energy_above_hull_meV_per_atom": 0, "band_gap_eV": 2.58, "magnetic_order": "antiferromagnetic"}, "notes_on_the_results": {"notes": ["With 2% less and more volume (steps of 0.02 in ln V), and the shape and atoms relaxed, in the same magnetic order, the pressure changes by +0.74 and −0.74 GPa, which is a bulk modulus of 37.0 GPa. Each 1% of volume changes a by 0.46%, b by 0.19% and c by 0.46%, and the angles too.", "The r²SCAN+U gap changes by −13 meV when squeezed and by +2 meV when stretched. Those make no single slope. The squeezed side alone gives a dE/d ln V of 0.66 eV and the stretched side 0.08, and neither counts as a result.", "The least direct gap changes by −8 meV when squeezed and by −12 meV when stretched. Those make no single slope. The squeezed side alone gives a dE/d ln V of 0.42 eV and the stretched side −0.60, and neither counts as a result.", "The integral of the spin density's size, which is 0.51 μB per atom, changes by −0.04% when squeezed and by +0.04% when stretched, so d ln m/d ln V is 0.02.", "The remaining notes are on the crystal's structure and ground state.", "The crystal's relaxation moved far from the starting structure."]}, "run_times": {"this_property": ["r²SCAN+U relaxation in a fixed cell, 9 runs (76 atoms, 36 k-points, spin-polarised): from 6.0 min to 14 min (both of those: 4 steps) on 16 vCPUs (Intel Xeon), summing to 85 min.", "r²SCAN+U single point with band energies, 3 runs (76 atoms, 36 k-points, bands at 42 k-points, spin-polarised): 5.7 to 8.0 min each on 16 vCPUs (Intel Xeon), summing to 20 min.", "Together these used 28 vCPU-hours."]}}